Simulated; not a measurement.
{"formula": "Ti2Fe2CoIrAl2", "space_group": "P-4m2", "property": "band gap under pressure", "method": {"name": "r²SCAN, from cells of slightly less and more volume with the shape and atoms relaxed, at 0 K", "program": "dft", "known_error": "In our tests of r²SCAN on nine mostly stiff crystals without moments, the gap's dE/d ln V was on average 1.0 eV from the measured one and its dE/dP 7 meV per GPa, though a soft crystal's error per GPa can be many times that."}, "notes": ["The slopes leave out spin–orbit coupling, which can change them.", "The remaining notes are on the crystal's structure and ground state.", "r²SCAN puts the magnetic metals Cr, Fe and Co too low in energy beside many of their compounds, so one that has been made can seem unstable, most of all where that element is among its competing phases.", "In an intermetallic compound, boride, carbide or silicide of a transition metal, the gap in r²SCAN can be too wide as well as too narrow."], "caution": "Some of these results are doubtful; see the notes after them.", "structure": {"cell": {"a": 4.141, "c": 5.865}, "sites": [["Ti", "2g", 0, 0.5, 0.2421], ["Fe", "1a", 0, 0, 0], ["Fe", "1c", 0.5, 0.5, 0.5], ["Co", "1b", 0.5, 0.5, 0], ["Ir", "1d", 0, 0, 0.5], ["Al", "2g", 0, 0.5, 0.7546]], "relaxed_in": "r²SCAN", "starting_structure": "a calculated one from the Open Quantum Materials Database"}, "values": {"gap_slope_with_pressure_meV_per_GPa": -0.5, "gap_slope_with_log_volume_eV": 0.11, "least_direct_gap_slope_with_log_volume_eV": 0.06, "hydrostatic_bulk_modulus_GPa": 218}, "ground_state": {"method": "r²SCAN", "program": "dft", "energy_above_hull_meV_per_atom": 11, "band_gap_eV": 0.21, "band_gap_with_spin_orbit_eV": 0.18, "magnetic_order": "none"}, "notes_on_the_results": {"notes": ["With 1% less and more volume (steps of 0.01 in ln V), and the shape and atoms relaxed, the pressure changes by +2.22 and −2.13 GPa, which is a bulk modulus of 218 GPa. Each 1% of volume changes a by 0.34% and c by 0.33%.", "The r²SCAN gap changes by −1 meV when squeezed and by +1 meV when stretched, so dE/d ln V is 0.11 eV and dE/dP is −0.5 meV per GPa.", "The least direct gap changes by −1 meV when squeezed and by +1 meV when stretched, so its dE/d ln V is 0.06 eV and its dE/dP is −0.3 meV per GPa.", "A slope of under 1 eV in the volume is within the method's error, so even its sign is unsure."]}, "run_times": {"this_property": ["r²SCAN relaxation in a fixed cell, 5 runs (8 atoms, 392 k-points): from 20 s (1 step) to 35 s (3 steps) on 4 vCPUs (Intel Xeon), summing to 2.2 min.", "r²SCAN single point with band energies, 3 runs (8 atoms, 216 k-points, bands at 138 k-points): 25 to 26 s each on 4 vCPUs (Intel Xeon), summing to 77 s.", "Together these used 14 vCPU-minutes."]}}